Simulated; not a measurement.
{"film": "amorphous sp²-bonded BN", "gas": "N₂", "method": "Plane-wave PAW DFT in VASP 6.6.1, at Γ, in fixed periodic cells with one neutral molecule or atom of the gas. The learned potential PET-MAD-S 1.6, with D3, proposed the sites and paths, and chose the optimiser's steps. Any structure here was then relaxed on r²SCAN+rVV10's own forces, with a cutoff of 400 eV and VASP's standard PAW datasets for most non-metals. Those settings also gave the vibrations, and leave multiple bonds such as N₂'s about 1% too long. Energies are single points at those structures, with more accurate datasets and a cutoff of 600 eV, in r²SCAN+rVV10, rev-vdW-DF2, PBE0-D3(BJ) and r²SCAN. The last lacks long-range dispersion, and any of them may prefer another site or path than the first's. Spin is assumed to be absent. Energies have no zero-point or thermal term, unless they say so.", "cells": "The film is modelled by 5 periodic cells, with no surface, which were chosen from 12 for a low energy and a wide gap. Each was built from chosen groups, with no dangling bond, by Wooten, Winer and Weaire's bond switching on our own rough springs, at a chosen 2.1 g/cm³, so its chemistry is assumed, and a deposited film has more defects. The learned potential PET-MAD-S 1.6 then relaxed each, with or without a brief anneal, and kept whichever of 20 or more local disturbances lowered it, and r²SCAN+rVV10 relaxed it to zero stress. This case tried 5 of them, with their atoms relaxed again in VASP.", "check_against_measurements": "This case has no verdict of its own. r²SCAN+rVV10's medians, with zero-point energy, were compared with measurements by marks that were set beforehand. For He, Ne, H₂, O₂, Ar and N₂ in plain, melt-quenched amorphous SiO₂ they're 0.07 eV from silica glass's heats of solution on average, and five bind too strongly. That passes the mark of 0.1 eV, but is 64% of their mean size, so it shows little more than that they're small. SiO₂ of ordinary density that was built by bond switching does the same.", "known_errors": "These are in r²SCAN+rVV10, with percentages of the values' mean size. A case's cells scatter by 0.12 eV (33%) on average, as a standard deviation, so a median of five is itself rough. In cells of 22 films, nearly all of light elements, eight k-points, relaxing at the final settings, or single points in a second code (our DFT code) each moved the value by at most 0.006 eV (under 2%) on average, as did eight copies of the cell with one molecule, in the learned potential. A harder search from another seed found a site more than 0.05 eV lower in 1 of 30 cells, by 0.38 eV (57% of that one).", "film_alone": {"atoms_in_a_cell": {"B": 66, "N": 66}, "density_g_per_cm3": 2.12, "median_gap_at_Γ_eV": {"r²SCAN+rVV10": 2.46, "rev-vdW-DF2": 1.95, "PBE0-D3(BJ)": 4.1, "r²SCAN": 2.49}}, "definitions": "A cell's energy of solution is that of moving one molecule or atom from the vacuum to the lowest site found in that cell, and is negative where it binds. The gas has to stay whole, with no new covalent bond, though it may bind to a metal's ion, and H₂O, NH₃, HF and H₂ to any cation. The potential relaxed it from dozens of starts in each cell, and r²SCAN+rVV10 from the lowest few of those. A real film also has rare sites that cells so small lack, which could hold the first of a gas more tightly. The gas's vibrations are harmonic, with the film held. One whose force constant is negative or under 0.05 eV/Å² is listed as soft, and is raised to that wherever it's used. The film's strain energy is that of its atoms as they stand, with the gas taken away, minus the relaxed film's. Two of the film's atoms count as bonded up to 0.33 Å beyond their covalent radii's sum, but not a metal to a metal, Si or Ge, nor two cations that only share an edge. A bond is listed as broken or made only if their distance also changes by more than 0.5 Å.", "cells_with_a_value": 5, "doubts": ["Some of these results are doubtful; see the notes after them."], "free_gas_in_r²SCAN+rVV10": {"bonds_Å": [1.111], "wavenumbers_per_cm": [2500]}, "median_energy_of_solution_eV": {"r²SCAN+rVV10": -0.3, "rev-vdW-DF2": -0.27, "PBE0-D3(BJ)": -0.24, "r²SCAN": 0.0}, "methods_with_dispersion_agree": {"on_the_sign": true, "spread_eV": 0.06, "as_a_percent_of_r²SCAN+rVV10's": 20}, "r²SCAN+rVV10's_median_with_the_gas's_zero-point_energy_eV": -0.27, "by_cell": {"cell 1": {"energy_above_the_free_gas_eV": {"r²SCAN+rVV10": -0.34, "rev-vdW-DF2": -0.33, "PBE0-D3(BJ)": -0.27, "r²SCAN": -0.04}, "r²SCAN+rVV10": {"zero-point_energy_above_the_free_gas's_eV": 0.03, "gas's_wavenumbers_per_cm": [40, 50, 100, 140, 160, 2470], "gas's_bonds_Å": [1.114], "nearest_contacts_Å": "N···N 3.09, N···B 3.10, N···N 3.10, N···N 3.18, N···B 3.20, N···B 3.24", "gas's_Bader_charge": -0.04, "from_its_centre_to_the_untouched_film's_nearest_atom_Å": 3.06, "film's_largest_move_Å": "N 0.05", "film's_strain_energy_eV": 0.01, "film's_bonds_changed": "none", "gas's_atoms_from_its_centre_Å": "N 0.33 -0.12 0.43; N -0.33 0.12 -0.43", "film's_atoms_within_4_Å_of_that_centre": "B -2.51 0.53 1.73; N -1.49 0.97 2.68; B 2.56 -1.22 -1.58; B 2.55 1.21 -1.66; N 2.65 -2.02 -0.38; N 1.58 -1.37 -2.64; N 1.59 1.19 -2.73; N -1.07 3.01 1.25; N -2.97 -0.86 1.61; N -3.04 1.57 0.88; B -0.79 -0.01 3.47; B -3.38 -1.18 0.25; N 0.38 3.52 -0.69; B -1.07 2.39 2.56; N 2.78 2.31 -0.77; N -3.63 -0.11 -0.70; N 3.40 0.02 -1.54; N -1.16 -1.42 3.30; N -2.52 -1.53 -2.36; B -2.39 2.82 0.79; B -3.60 1.28 -0.40; B 1.76 -0.11 -3.45; B 0.64 -2.47 -2.92; B 1.85 3.41 -0.53"}}, "cell 2": {"energy_above_the_free_gas_eV": {"r²SCAN+rVV10": 0.04, "rev-vdW-DF2": 0.11, "PBE0-D3(BJ)": 0.11, "r²SCAN": 0.37}, "r²SCAN+rVV10": {"zero-point_energy_above_the_free_gas's_eV": 0.04, "gas's_wavenumbers_per_cm": [60, 110, 120, 170, 230, 2480], "gas's_bonds_Å": [1.113], "nearest_contacts_Å": "N···B 2.82, N···N 2.83, N···N 2.84, N···B 2.94, N···N 2.95, N···N 2.96", "gas's_Bader_charge": -0.05, "from_its_centre_to_the_untouched_film's_nearest_atom_Å": 2.74, "film's_largest_move_Å": "N 0.20", "film's_strain_energy_eV": 0.07, "film's_bonds_changed": "none", "gas's_atoms_from_its_centre_Å": "N 0.52 0.13 0.14; N -0.52 -0.13 -0.14", "film's_atoms_within_4_Å_of_that_centre": "N 0.90 -0.98 -2.59; N -0.30 -2.27 1.88; B 0.21 0.22 -3.00; B -1.55 1.35 2.24; N -1.21 2.44 1.44; N -1.21 0.28 -2.86; N -2.57 0.35 1.77; N 1.58 -2.71 0.21; B 1.92 1.82 1.90; N 1.23 2.85 1.11; B 0.05 -2.17 -2.49; B 2.32 -0.90 -2.22; B -2.03 -0.85 -2.55; B -2.48 -1.05 2.11; B 0.78 -3.07 1.35; B -0.55 -1.61 3.14; B 1.74 -2.89 -1.18; B 1.75 3.23 -0.25; N 3.17 1.36 1.31; B -1.50 -3.05 1.46; N -1.51 3.24 -0.97; B 3.63 0.15 0.78; B -0.04 3.28 1.74; B 0.36 0.52 3.68; N -1.39 -2.14 -2.74; N -2.69 -2.27 1.27; N 1.58 1.22 3.23; B -1.88 3.28 0.43; B 2.91 -2.38 0.77; N 3.40 -1.19 1.35; N 0.95 1.35 -3.51; N 3.05 0.33 -2.43; N -0.92 1.29 3.63"}}, "cell 3": {"energy_above_the_free_gas_eV": {"r²SCAN+rVV10": -0.3, "rev-vdW-DF2": -0.27, "PBE0-D3(BJ)": -0.24, "r²SCAN": 0.0}, "r²SCAN+rVV10": {"zero-point_energy_above_the_free_gas's_eV": 0.03, "gas's_wavenumbers_per_cm": [50, 80, 90, 130, 150, 2470], "gas's_bonds_Å": [1.113], "nearest_contacts_Å": "N···B 2.97, N···N 3.04, N···B 3.07, N···N 3.11, N···N 3.13, N···B 3.16", "gas's_Bader_charge": -0.04, "from_its_centre_to_the_untouched_film's_nearest_atom_Å": 3.13, "film's_largest_move_Å": "N 0.04", "film's_strain_energy_eV": 0.01, "film's_bonds_changed": "none", "gas's_atoms_from_its_centre_Å": "N -0.49 0.27 -0.04; N 0.49 -0.27 0.04", "film's_atoms_within_4_Å_of_that_centre": "B 1.46 2.00 -1.94; N 0.09 2.19 -2.32; N 1.15 2.59 1.72; N -2.58 -1.08 1.82; B 1.07 -3.09 -0.73; B -0.55 0.12 3.31; B 1.52 1.52 2.62; N 0.53 -3.35 0.61; B -1.58 -1.95 2.38; N 0.09 -2.95 -1.80; N 2.01 2.73 -0.75; N -0.52 -1.34 3.16; B -1.71 3.02 0.57; N -1.70 0.89 2.96; B -2.75 0.26 2.23; B 2.18 2.82 0.67; N -3.56 -1.23 -0.50; N 0.61 0.93 3.68; B -1.29 -3.28 -1.53; B -0.38 3.46 -1.64; N -1.24 3.14 1.91; B -0.86 -3.71 0.78; N 2.50 -2.96 -0.87; N 2.34 1.36 -2.93"}}, "cell 4": {"energy_above_the_free_gas_eV": {"r²SCAN+rVV10": -0.4, "rev-vdW-DF2": -0.38, "PBE0-D3(BJ)": -0.34, "r²SCAN": -0.11}, "r²SCAN+rVV10": {"zero-point_energy_above_the_free_gas's_eV": 0.02, "gas's_wavenumbers_per_cm": [40, 50, 80, 100, 110, 2480], "gas's_bonds_Å": [1.113], "nearest_contacts_Å": "N···B 3.07, N···B 3.09, N···N 3.18, N···B 3.23, N···N 3.34, N···B 3.35", "gas's_Bader_charge": -0.04, "from_its_centre_to_the_untouched_film's_nearest_atom_Å": 3.23, "film's_largest_move_Å": "N 0.02", "film's_strain_energy_eV": 0.0, "film's_bonds_changed": "none", "gas's_atoms_from_its_centre_Å": "N -0.21 0.38 -0.35; N 0.21 -0.38 0.35", "film's_atoms_within_4_Å_of_that_centre": "B -0.88 0.72 3.03; B -2.00 2.17 1.38; N 0.60 -2.84 -1.62; N -2.10 1.14 2.42; N 0.16 1.71 3.04; B -0.04 -2.17 -2.73; B 3.19 -1.08 -1.01; N 2.97 -0.10 -2.10; N -2.97 2.15 0.29; B -2.91 1.94 -1.19; N -0.76 -0.61 3.62; N 3.63 -1.01 0.37; B -0.21 -3.71 -0.80; B 1.45 2.98 -1.91; B 1.50 1.29 3.28; B -2.23 -2.65 -1.65; B 0.61 -1.06 3.64; N -3.26 -1.69 -1.30; N -1.45 -2.25 -2.86; N 0.17 2.92 -2.61; N 1.73 -0.12 3.52; N -1.21 3.33 1.77; N -3.52 0.74 -1.74"}}, "cell 5": {"energy_above_the_free_gas_eV": {"r²SCAN+rVV10": -0.14, "rev-vdW-DF2": -0.07, "PBE0-D3(BJ)": -0.07, "r²SCAN": 0.17}, "r²SCAN+rVV10": {"zero-point_energy_above_the_free_gas's_eV": 0.04, "gas's_wavenumbers_per_cm": [40, 100, 120, 170, 200, 2470], "gas's_bonds_Å": [1.113], "nearest_contacts_Å": "N···B 2.72, N···N 2.81, N···N 2.84, N···B 2.96, N···N 3.02, N···B 3.03", "gas's_Bader_charge": -0.05, "from_its_centre_to_the_untouched_film's_nearest_atom_Å": 2.8, "film's_largest_move_Å": "N 0.12", "film's_strain_energy_eV": 0.04, "film's_bonds_changed": "none", "gas's_atoms_from_its_centre_Å": "N -0.08 0.25 0.49; N 0.08 -0.25 -0.49", "film's_atoms_within_4_Å_of_that_centre": "N 2.72 0.45 0.93; N -2.76 -0.28 1.14; N -2.67 1.25 -0.99; B -3.12 0.03 -0.26; B 3.12 -0.25 -0.28; B 0.33 0.57 -3.07; B 2.31 1.46 -1.69; B -2.05 0.93 -2.30; N 1.98 -1.82 1.78; B 2.56 1.92 0.69; N -0.81 1.46 -2.82; B 2.23 -2.43 0.45; N 2.21 2.45 -0.64; B 2.62 -0.50 2.06; B -2.67 0.78 2.13; B 0.95 -1.75 -2.89; N 3.06 -1.68 -0.43; B -2.72 -1.64 1.54; N 1.61 1.30 -2.95; N 0.32 -2.89 -2.26; N 3.35 0.50 -1.47; N 0.14 -0.79 -3.67; N -1.88 -2.03 2.68; N -1.81 1.05 3.31; B -0.97 -3.09 2.22; B 0.64 -3.74 -1.09"}}}, "notes_on_the_results": {"doubts": ["The gas broke up or bonded to the film in 90 of the learned potential's 822 relaxations to a site. Those runs are left out. Many starts force it into tight places, so that share isn't a likelihood. Such a reaction could hold it more tightly, or carry it through in another form."]}, "run_times": ["r²SCAN+rVV10 relaxation and vibrations of the free gas, in VASP (2 atoms): 443 s on 16 vCPUs (Intel Xeon).", "single points in r²SCAN+rVV10, then rev-vdW-DF2, then r²SCAN, then PBE0-D3(BJ), in VASP, 14 runs (2 to 134 atoms): 156 to 1,982 s each on 16 vCPUs (AMD EPYC, Intel Xeon).", "r²SCAN+rVV10 relaxation of the film alone, in VASP, 7 runs (132 atoms): 158 to 430 s each on 16 vCPUs (AMD EPYC, Intel Xeon).", "the search for sites and paths with the learned potential PET-MAD-S 1.6, 5 runs (134 atoms): 1,974 to 4,678 s each on 16 vCPUs (AMD EPYC, Intel Xeon).", "r²SCAN+rVV10 relaxation of the gas at a site, in VASP, 13 runs (134 atoms): 167 to 774 s each on 16 vCPUs (AMD EPYC, Intel Xeon).", "r²SCAN+rVV10 search for the saddle at a top, in VASP, 8 runs (134 atoms): 312 to 965 s each on 16 vCPUs (AMD EPYC, Intel Xeon).", "single points in r²SCAN+rVV10, in VASP, 8 runs (132 atoms): 164 to 357 s each on 16 vCPUs (AMD EPYC, Intel Xeon).", "r²SCAN+rVV10 vibrations of the gas in the held film, in VASP, 8 runs (134 atoms): 615 to 990 s each on 16 vCPUs (AMD EPYC, Intel Xeon).", "r²SCAN+rVV10 relaxations from both sides of the highest top, in VASP, 4 runs (134 atoms): 883 to 2,033 s each on 16 vCPUs (AMD EPYC, Intel Xeon)."]}